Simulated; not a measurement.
{"formula": "Cs3K2TcO6", "space_group": "C2/m", "property": "Bader charges", "method": {"name": "r²SCAN, with Bader's analysis of the density", "program": "our DFT code", "known_error": "In our tests on over 100 crystals, our DFT code's and VASP's mean charges of an element differed by 0.01 e in the median, and by about 0.3 e at most, in perchlorates, where our DFT code's match a calculation with all the electrons."}, "notes": ["A Bader charge is not an oxidation state: in a salt it's usually smaller, and in an alloy it also counts how the atoms share the space.", "Our own script averages the atoms' charges, and gives any maximum of the density on a bond between two like atoms of a non-metal or metalloid to those atoms.", "The remaining notes are on the crystal's structure and ground state.", "The gap in r²SCAN is typically 20 to 30% too narrow, by our tests."], "values": {"mean_charges_e": {"Cs": 0.83, "K": 0.84, "Tc": 2.7, "O": -1.14}, "mean_basin_volumes_Å3": {"Cs": 31.2, "K": 19.2, "Tc": 8.7, "O": 15.2}}, "structure": {"cell": {"a": 6.496, "b": 11.266, "c": 6.667, "beta": 108.09}, "sites": [["Cs", "2a", 0, 0, 0], ["Cs", "4g", 0, 0.3304, 0], ["K", "4h", 0, 0.1665, 0.5], ["Tc", "2d", 0, 0.5, 0.5], ["O", "4i", 0.3198, 0, 0.6787], ["O", "8j", 0.177, 0.3807, 0.6691]], "relaxed_in": "r²SCAN", "starting_structure": "a calculated one from the Alexandria database"}, "ground_state": {"method": "r²SCAN", "program": "our DFT code", "energy_above_hull_meV_per_atom": 26, "magnetic_order": "none"}, "run_times": {"this_property": ["Our DFT code, r²SCAN single point with Bader charges (12 atoms, 192 k-points): 13 s on 4 vCPUs (AMD EPYC)."]}}